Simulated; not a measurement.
{"series": "Capture at the levels of W_Ti in rutile TiO₂", "what_changes": "the charge", "about": "These values are gathered from the members' own records, and the series may have further members that aren't given here. A pair of members is compared in the methods that have both. The methods disagree on it if two put it in opposite orders, each by more than any stated margin, and it's otherwise too close to tell if one is within that margin. Signs are counted likewise. A percentage is null where the mean size is within the margin. Agreement between methods doesn't show that they're right.", "quantities": [{"quantity": "the level above the valence band, in eV", "methods_and_checks": ["DFT, in supercells of 120 to 224 sites, with the screened hybrid HSE06, r²SCAN with 1/ε∞ of exact exchange (DD-r²SCAN), the middle-range hybrid HISS and plain r²SCAN. Each has its own band edges and its own curves, along the line between the two charges' minima. A small v is a vacancy. HSE06's levels passed their lab check, missing 55 measured ones, mostly in Si, Ge and GaN, by 0.13 eV on average (10% of the gap), while HISS's and r²SCAN's failed it. HSE06's differences within a host missed by 0.14 eV, nearly their own mean size, its only three in oxides were about 0.4 eV too shallow, and no gate oxide or silicon nitride was checked."], "members": [{"member": "(+2/+1)", "note": "Its own record has further notes.", "HSE06": 3.06, "DD-r²SCAN": 3.06, "HISS": 3.39}, {"member": "(+1/0)", "note": "Its own record has further notes.", "HSE06": 3.13, "DD-r²SCAN": 3.16, "HISS": 3.38}], "agreement": {"margin": 0.03, "all methods": {"on_each_member's_sign": {"disagree": 0}, "on_each_pair's_order": {"agree": 0, "disagree": 0}}, "DD-r²SCAN against HSE06": {"on_each_member's_sign": {"disagree": 0}, "on_each_pair's_order": {"disagree": 0}, "mean_difference": 0.015, "mean_absolute_difference_as_percent_of_the_mean_size": 0.5, "mean_absolute_difference_in_changes_between_members_as_percent_of_their_mean_size": 42.9}, "HISS against HSE06": {"on_each_member's_sign": {"disagree": 0}, "on_each_pair's_order": {"agree": 0, "disagree": 0}, "mean_difference": 0.29, "mean_absolute_difference_as_percent_of_the_mean_size": 9.4, "mean_absolute_difference_in_changes_between_members_as_percent_of_their_mean_size": 114.3}}}, {"quantity": "the mean of the two charges' relaxation energies, in eV", "methods_and_checks": ["DFT, in supercells of 120 to 224 sites, with the screened hybrid HSE06, r²SCAN with 1/ε∞ of exact exchange (DD-r²SCAN), the middle-range hybrid HISS and plain r²SCAN. Each has its own band edges and its own curves, along the line between the two charges' minima. A small v is a vacancy. These missed their lab check: 20 in HSE06, mostly in GaN, were too large by 0.17 eV on average (53% of their mean), as an offset and not a factor, though changes within a host were good to 28%."], "members": [{"member": "(+2/+1)", "note": "Its own record has further notes. HSE06's, DD-r²SCAN's and HISS's rest on an extended curve.", "DD-r²SCAN": 0.97, "HISS": 1.12}, {"member": "(+1/0)", "note": "Its own record has further notes. HSE06's, DD-r²SCAN's and HISS's rest on an extended curve.", "HSE06": 0.87, "DD-r²SCAN": 0.76, "HISS": 1.11}]}, {"quantity": "the classical barrier to capturing an electron, in eV, where the level is in the gap and the curves give one under 2.5", "methods_and_checks": ["DFT, in supercells of 120 to 224 sites, with the screened hybrid HSE06, r²SCAN with 1/ε∞ of exact exchange (DD-r²SCAN), the middle-range hybrid HISS and plain r²SCAN. Each has its own band edges and its own curves, along the line between the two charges' minima. A small v is a vacancy. These missed their lab check: half of 16 in HSE06 were 0.12 to 2.3 eV where the measured activation energy is under 0.09, so a high one doesn't show that the real capture is slow."], "members": [{"member": "(+2/+1)", "note": "Its own record has further notes. HSE06's, DD-r²SCAN's and HISS's rest on an extended curve.", "DD-r²SCAN": 0.07, "HISS": 0.03}, {"member": "(+1/0)", "note": "Its own record has further notes. HSE06's, DD-r²SCAN's and HISS's rest on an extended curve.", "HSE06": 0.09, "DD-r²SCAN": 0.05, "HISS": 0.03}]}, {"quantity": "the classical barrier to capturing a hole, in eV, where the level is in the gap and the curves give one under 2.5", "methods_and_checks": ["DFT, in supercells of 120 to 224 sites, with the screened hybrid HSE06, r²SCAN with 1/ε∞ of exact exchange (DD-r²SCAN), the middle-range hybrid HISS and plain r²SCAN. Each has its own band edges and its own curves, along the line between the two charges' minima. A small v is a vacancy. These missed their lab check: half of 16 in HSE06 were 0.12 to 2.3 eV where the measured activation energy is under 0.09, so a high one doesn't show that the real capture is slow."], "members": [{"member": "(+2/+1)", "note": "Its own record has further notes."}, {"member": "(+1/0)", "note": "Its own record has further notes. HSE06's, DD-r²SCAN's and HISS's rest on an extended curve."}]}]}